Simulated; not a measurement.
{"formula": "BiSbS3", "space_group": "Pnma", "property": "electric field gradients and quadrupole couplings", "method": {"name": "r²SCAN+rVV10", "program": "dft", "known_error": "In our tests on 74 crystals, 83 quadrupole couplings of various elements lay typically 10% from the measured ones, and within 25% four times in five, though small ones can be far off."}, "notes": ["The gradients are for atoms at rest. Vzz is the tensor's principal value of largest size. A coupling is the size of eQVzz/h, for the isotope's tabulated quadrupole moment Q (Stone, IAEA, INDC(NDS)-0833, 2021, and for Bi arXiv:2503.19488). A site's number counts its element's sites in the structure's order. The gradients are calculated with harder PAW data than usual, which can change the gradients at elements other than Bi by about a tenth.", "Spin–orbit coupling is left out, which can move the gradients at and beside Bi and Sb. In our tests it moved some heavy elements' by next to nothing, and Bi's in Bi₂Se₃ by over half.", "The remaining notes are on the crystal's structure and ground state.", "Without spin–orbit coupling, the gap in r²SCAN+rVV10 of a compound of Pb, Bi or Po can be far wider than the real one, as it is in PbTe and Bi₂Te₃.", "With spin–orbit coupling a gap in r²SCAN+rVV10 is usually too narrow, so it needn't be nearer the real one than the gap without."], "caution": "Some of these results are doubtful; see the notes after them.", "values": {"sites": {"Bi": {"Vzz_1e21_V_per_m2": 8.27, "asymmetry": 0.47, "Vzz_axis": "at 75° to its shortest bond (to S)", "isotope": "209Bi", "quadrupole_coupling_size_MHz": 84.3, "highest_NQR_line_MHz": 13.8}, "Sb": {"Vzz_1e21_V_per_m2": -18.1, "asymmetry": 0.13, "isotope": "121Sb", "quadrupole_coupling_size_MHz": 237, "highest_NQR_line_MHz": 70.9}, "S1": {"Vzz_1e21_V_per_m2": 5.73, "asymmetry": 0.87, "isotope": "33S", "quadrupole_coupling_size_MHz": 9.61, "highest_NQR_line_MHz": 5.38}, "S2": {"Vzz_1e21_V_per_m2": -5.32, "asymmetry": 0.86, "isotope": "33S", "quadrupole_coupling_size_MHz": 8.93, "highest_NQR_line_MHz": 4.99}, "S3": {"Vzz_1e21_V_per_m2": -5.69, "asymmetry": 0.28, "isotope": "33S", "quadrupole_coupling_size_MHz": 9.55, "highest_NQR_line_MHz": 4.84}}}, "structure": {"cell": {"a": 10.571, "b": 3.935, "c": 12.782}, "sites": [["Bi", "4c", 0.1668, 0.25, 0.0334], ["Sb", "4c", 0.0325, 0.25, 0.6404], ["S", "4c", 0.1383, 0.25, 0.4653], ["S", "4c", 0.3216, 0.25, 0.2059], ["S", "4c", 0.4641, 0.25, 0.6245]], "relaxed_in": "r²SCAN+rVV10", "starting_structure": "a calculated one from the Alexandria database"}, "ground_state": {"method": "r²SCAN+rVV10", "program": "dft", "energy_above_hull_meV_per_atom": 25, "magnetic_order": "none"}, "notes_on_the_results": {"notes": ["By Löwdin's projections, Bi's p orbital along the axis of Vzz holds 0.72 electrons, and the two across it 0.73 each on average. These counts move charge from anions to cations, so they compare only between sites with like neighbours, and to about 0.03 electron. So small an imbalance says little about the gradient.", "Where the asymmetry is near 1, Vzz's sign and axis say little.", "The remaining notes are on the crystal's structure and ground state.", "Another structure of this formula, one from the Materials Project in space group Pnma too but with its atoms arranged differently, lies 23 meV per atom below the crystal."]}, "run_times": {"this_property": ["r²SCAN+rVV10 single point with electric field gradients (20 atoms, 84 k-points, 800 eV cutoff): 48 s on 16 vCPUs (Intel Xeon).", "r²SCAN+rVV10 single point (20 atoms, 84 k-points): 9 s on 16 vCPUs (AMD EPYC).", "Together these used 15 vCPU-minutes."]}}